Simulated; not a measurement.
{"formula": "Tl2PdCr2S6", "space_group": "C2/m", "property": "band gap", "method": {"name": "HSE06, without phonons or spin–orbit coupling, but for the values that name the coupling", "program": "dft", "known_error": "In our tests on 44 magnetic insulators of 3d metals, HSE06 missed the measured gap, mostly an edge of absorption, by 0.7 eV on average, and was usually too wide."}, "notes": ["Whether the gap is direct is judged in the zone of the magnetic cell, which is twice as large as the crystal's primitive cell and folds its bands.", "HSE06 can open a false gap in a magnetic chalcogenide, pnictide or intermetallic compound of V, Cr, Fe, Co or Ni that is really a metal, or make a real gap far too wide: in one of our tests three times the measured one.", "That is with the moments along c, and is only an estimate, since a magnet's band edges may be other states in the two methods.", "The remaining notes are on the crystal's structure and ground state.", "r²SCAN can choose the wrong magnetic order, or give one to a crystal that really has none."], "values": {"band_gap_eV": 0.87, "gap_type": "indirect, but nearly direct", "least_direct_gap_eV": 0.9, "band_gap_with_spin_orbit_eV": 0.81}, "structure": {"cell": {"a": 6.128, "b": 10.636, "c": 7.702, "beta": 105.94}, "sites": [["Tl", "4g", 0, 0.1704, 0], ["Pd", "2c", 0, 0, 0.5], ["Cr", "4h", 0, 0.3329, 0.5], ["S", "4i", 0.2713, 0, 0.3242], ["S", "8j", 0.2265, 0.1658, 0.6728]], "relaxed_in": "r²SCAN", "starting_structure": "a calculated one from the Alexandria database"}, "ground_state": {"method": "r²SCAN", "program": "dft", "energy_above_hull_meV_per_atom": 29, "band_gap_eV": 0.54, "band_gap_with_spin_orbit_eV": 0.48, "magnetic_order": "antiferromagnetic"}, "notes_on_the_results": {"notes": ["The gap with spin–orbit coupling is HSE06's, less the 0.06 eV that the coupling takes from the gap in r²SCAN on this structure.", "The coupling changes the ground state's gap by at most a third, and on average narrows its direct gaps by under a third of the least one, so the bands are taken not to be inverted by it."]}, "run_times": {"this_property": ["HSE06 single point with band energies (22 atoms, 20 k-points, bands at 9 k-points, spin-polarised): 2.1 min on 16 vCPUs (Intel Xeon).", "HSE06 single point with band energies (22 atoms, 20 k-points, bands at 9 k-points, spin-polarised): 94 s on 32 vCPUs (Intel Xeon).", "PBEsol+U single point, 6 runs (22 atoms, 6 k-points, spin-polarised): 19 to 66 s each on 4 vCPUs (Intel Xeon), summing to 3.0 min.", "PBEsol+U search for the lowest filling of the orbitals (22 atoms, 6 k-points, spin-polarised, light settings): 25 s on 4 vCPUs (Intel Xeon).", "Together these used 98 vCPU-minutes."]}}